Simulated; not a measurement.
{"formula": "Pt3Cu4", "space_group": "Imm2", "property": "plasma frequency and Fermi velocity", "method": {"name": "r²SCAN", "program": "The DFT code and BoltzTraP2 26.3.1", "known_error": "In our tests on 28 metals, its plasma frequencies missed the measured ones by 13% in the median and were mostly too high, most of all in the magnets Fe and FeSn, at 1.7 and 2.6 times the measured."}, "notes": ["BoltzTraP2 interpolated the bands from 963 irreducible k-points. The sums over the Fermi surface are at 300 K, without spin–orbit coupling. The plasma frequency is Drude's, unscreened. All electrons are taken to have one mean free path λ, which isn't calculated. Correlations that make electrons heavier are left out."], "caution": "The crystal's structure or ground state is in some doubt; see the notes after the results.", "structure": {"cell": {"a": 2.704, "b": 3.658, "c": 18.797}, "sites": [["Pt", "2a", 0, 0, 0], ["Pt", "2a", 0, 0, 0.1459], ["Pt", "2a", 0, 0, 0.4171], ["Cu", "2a", 0, 0, 0.2817], ["Cu", "2a", 0, 0, 0.5723], ["Cu", "2a", 0, 0, 0.7157], ["Cu", "2a", 0, 0, 0.8482]], "relaxed_in": "r²SCAN", "starting_structure": "a calculated one from the Alexandria database"}, "values": {"plasma_frequency_eV": 5.1, "rms_fermi_velocity_1e5_m_per_s": 4.78, "resistivity_times_mean_free_path_1e-16_ohm_m2": 10.3, "lowest_plasma_frequency_eV": 3.5, "highest_plasma_frequency_eV": 6.39, "resistivity_times_mean_free_path_along_best_axis_1e-16_ohm_m2": 6.38, "resistivity_times_mean_free_path_along_worst_axis_1e-16_ohm_m2": 24.5}, "ground_state": {"method": "r²SCAN", "program": "dft", "energy_above_hull_meV_per_atom": 66, "magnetic_order": "none"}, "notes_on_the_results": {"notes": ["The plasma frequency is 6.39 eV along a, 4.98 along b and 3.50 along c, with a root mean square of 5.10. On their own k-mesh, these sums have 0.58 states per eV and atom at the Fermi level.", "The resistivity times λ is 6.38 × 10⁻¹⁶ Ω m² along a, 10.8 along b and 24.5 along c, with a harmonic mean of 10.3.", "The remaining notes are on the crystal's structure and ground state.", "Another structure of this formula, one from Alexandria in space group R-3, lies 26 meV per atom below the crystal."]}, "run_times": {"this_property": ["r²SCAN single point with band energies (7 atoms, 640 k-points, bands at 141 k-points): 43 s on 4 vCPUs (Intel Xeon).", "r²SCAN single point with band energies, 4 runs (7 atoms, 640 k-points): from 16 s (bands at 398 k-points) to 30 s (bands at 963 k-points) on 16 vCPUs (Intel Xeon), summing to 92 s.", "BoltzTraP2, band interpolation and Boltzmann transport, 3 runs (7 atoms, 10 bands): from 13 s (141 irreducible k-points) to 19 s (963 irreducible k-points) on 4 vCPUs (AMD EPYC), summing to 45 s.", "Together these used 30 vCPU-minutes."]}}